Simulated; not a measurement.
{"formula": "Mg3Au4Zn4", "space_group": "Immm", "property": "Bader charges", "method": {"name": "r²SCAN, with Bader's analysis of the density", "program": "our DFT code", "known_error": "In our tests on over 100 crystals, our DFT code's and VASP's mean charges of an element differed by 0.01 e in the median, and by about 0.3 e at most, in perchlorates, where our DFT code's match a calculation with all the electrons."}, "notes": ["Sites are numbered by element in the order of the structure's list, and are given only where an element's atoms differ by 0.05 e or more.", "A Bader charge is not an oxidation state: in a salt it's usually smaller, and in an alloy it also counts how the atoms share the space.", "Our own script averages the atoms' charges, and gives any maximum of the density on a bond between two like atoms of a non-metal or metalloid to those atoms.", "Electrons between the atoms, as in an electride, count as an atom's unless the density has a maximum there.", "The values leave out spin–orbit coupling."], "caution": "The crystal's structure or ground state is in some doubt; see the notes after the results.", "values": {"mean_charges_e": {"Mg": 1.61, "Au": -1.45, "Zn": 0.24}, "charges_of_unlike_sites_e": {"Au1": -1.74, "Au2": -1.16}, "mean_basin_volumes_Å3": {"Mg": 6.1, "Au": 27.8, "Zn": 16.1}}, "structure": {"cell": {"a": 3.275, "b": 7.545, "c": 15.707}, "sites": [["Mg", "2a", 0, 0, 0], ["Mg", "4j", 0.5, 0, 0.3955], ["Au", "4h", 0, 0.2083, 0.5], ["Au", "4i", 0, 0, 0.2528], ["Zn", "8l", 0, 0.3097, 0.3409]], "relaxed_in": "r²SCAN", "starting_structure": "a calculated one from the Alexandria database"}, "ground_state": {"method": "r²SCAN", "program": "our DFT code", "energy_above_hull_meV_per_atom": 62, "magnetic_order": "none"}, "notes_on_the_results": {"notes": ["The remaining notes are on the crystal's structure and ground state.", "The crystal's relaxation moved far from the starting structure."]}, "run_times": {"this_property": ["Our DFT code, r²SCAN single point with Bader charges (11 atoms, 540 k-points): 17 s on 16 vCPUs (Intel Xeon)."]}}